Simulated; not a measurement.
{"formula": "La2CuZn3Ge4", "space_group": "P-4m2", "property": "relaxed structure and formation energy", "method": {"name": "r²SCAN", "program": "dft", "known_error": "On alloys and other crystals with few anions or none in our tests, it missed measured formation enthalpies by 0.05 eV per atom and volumes by 1.5% on average. Its competing phases and elements may have used any of our builds. Put on one zero, their energies agreed within 0.13 meV per atom in nine of ten, but about one magnetic run in fifty ended in another state."}, "notes": ["A learned potential took the relaxation's first steps, and DFT finished it. No distortion of lower symmetry was looked for, except any that an order of spins or orbitals brings, so the crystal may be unstable against one.", "The hull is built from a list of measured and predicted phases of these elements, in the same method. Most of those were relaxed by a learned potential and then loosely by DFT, which in a few left the potential's cell as it was.", "In our tests the cohesive energies of 22 transition metals missed by 0.4 eV per atom on average, and a compound carries its elements' errors in proportion.", "The states at the Fermi level are averaged over about 0.1 eV.", "A label such as Zn1 counts that element's sites, in the structure's order.", "The formation energy is relative to double hcp La, fcc Cu, hcp Zn and diamond Ge.", "Our list of phases has no other structure of this formula, so none was compared."], "structure": {"cell": {"a": 4.368, "c": 10.142}, "sites": [["La", "2g", 0, 0.5, 0.246], ["Cu", "1a", 0, 0, 0], ["Zn", "1b", 0.5, 0.5, 0], ["Zn", "2g", 0, 0.5, 0.63], ["Ge", "1c", 0.5, 0.5, 0.5], ["Ge", "1d", 0, 0, 0.5], ["Ge", "2g", 0, 0.5, 0.8703]], "relaxed_in": "r²SCAN", "before_relaxation": {"source": "a calculated one from the Alexandria database", "space_group": "P-4m2", "cell": {"a": 4.395, "c": 10.249}, "sites": [["La", "2g", 0, 0.5, 0.2466], ["Cu", "1a", 0, 0, 0], ["Zn", "1b", 0.5, 0.5, 0], ["Zn", "2g", 0, 0.5, 0.6313], ["Ge", "1c", 0.5, 0.5, 0.5], ["Ge", "1d", 0, 0, 0.5], ["Ge", "2g", 0, 0.5, 0.8707]]}}, "values": {"formation_energy_eV_per_atom": -0.533, "energy_above_hull_meV_per_atom": 22, "cohesive_energy_eV_per_atom": 3.7, "band_gap_eV": 0.0, "states_at_fermi_level_per_eV_per_atom": 0.21, "unenhanced_sommerfeld_coefficient_mJ_per_K2_per_mol_of_atoms": 0.5, "density_g_per_cm3": 7.11, "volume_Å3_per_atom": 19.35, "magnetic_order": "none", "dimensions_of_bonding": 3, "is_polar": false, "nearest_neighbours_Å": {"Zn–Ge": 2.44, "Cu–Ge": 2.55, "La–Ge": 3.31}, "neighbours": {"La": "8 Ge (4 at 3.31 and 4 at 3.38 Å), 2 Cu at 3.32 Å and 6 Zn (2 at 3.32 and 4 at 3.33 Å) [1 more Ge at 3.81 Å]", "Cu": "4 Ge at 2.55 Å, 4 Zn at 3.09 Å and 4 La at 3.32 Å", "Zn1": "4 Ge at 2.55 Å, 4 Cu at 3.09 Å and 4 La at 3.32 Å", "Zn2": "5 Ge (1 at 2.44 and 4 at 2.55 Å) and 4 La at 3.33 Å", "Ge1 and Ge2": "4 Zn at 2.55 Å, 4 Ge at 3.09 Å and 4 La at 3.38 Å", "Ge3": "3 Zn (1 at 2.44 and 2 at 2.55 Å), 2 Cu at 2.55 Å and 4 La at 3.31 Å [1 more La at 3.81 Å]"}, "lowest_mixture_of_other_formulas": [{"formula": "La2Zn6Ge3", "space_group": "P-62m", "share_of_atoms": 0.44, "formation_energy_eV_per_atom": -0.513, "structure_is_from": "the Materials Project"}, {"formula": "LaCuGe2", "space_group": "Cmcm", "share_of_atoms": 0.24, "formation_energy_eV_per_atom": -0.678, "structure_is_from": "the Materials Project"}, {"formula": "La2Zn3Ge6", "space_group": "Cmcm", "share_of_atoms": 0.22, "formation_energy_eV_per_atom": -0.484, "structure_is_from": "the Materials Project"}, {"formula": "LaCu2Ge2", "space_group": "I4/mmm", "share_of_atoms": 0.1, "formation_energy_eV_per_atom": -0.601, "structure_is_from": "the Materials Project"}], "energy_above_that_mixture_meV_per_atom": 22}, "notes_on_the_results": {"notes": ["No lower state came from starting with parallel spins."]}, "run_times": {"relaxation_and_ground_state": ["The learned potential PET-MAD, first guess at the structure, which DFT may not use (10 atoms): 12 s on 4 vCPUs (AMD EPYC).", "r²SCAN single point, 5 runs (10 atoms): from 12 s (192 k-points, light settings) to 27 s (486 k-points) on 4 vCPUs (AMD EPYC), summing to 97 s.", "r²SCAN relaxation (10 atoms, 196 k-points, 5 steps): 29 s on 4 vCPUs (AMD EPYC).", "r²SCAN single point with band energies (10 atoms, 256 k-points, bands at 126 k-points): 14 s on 16 vCPUs (AMD EPYC).", "Together these used 13 vCPU-minutes."]}}